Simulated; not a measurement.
{"formula": "Ni3Si0.25Ga0.75", "space_group": "Pm-3m", "property": "random alloy", "of": {"alloy": "Ni3Si1-xGax", "x": 0.75}, "method": {"name": "r²SCAN on a special quasirandom cell of 64 atoms, at 0 K and without the entropy of mixing", "program": "The DFT code, and icet 4.0 for the arrangement", "known_error": "We have no test on such alloys, and in our tests on eight alloys of two metals, the mixing energy missed the measured or fitted one by 17 meV per atom on average, and by 48 in Cu–Au."}, "notes": ["Those differ slightly, which adds to the error of any difference between the runs, and can by itself fail a check.", "In our tests on metals, r²SCAN made strong magnets' moments 14% too large on average, and gave moments to many that have no magnetic order, which can also shift a mixing energy.", "The cell holds only 4 Si atoms, so it is a rough stand-in for a random alloy.", "The distances are means over each shared site's 12 nearest atoms.", "The formation energy is relative to ferromagnetic fcc Ni, α-Ga and diamond Si."], "caution": "Some of these results are doubtful; see the notes after them.", "structure": {"cell": {"a": 3.521}, "sites": [["Ni", "3c", 0, 0.5, 0.5], [{"Si": 0.25, "Ga": 0.75}, "1a", 0, 0, 0]], "relaxed_in": "r²SCAN", "starting_structure": "one between the relaxed Ni3Si and Ni3Ga, both begun in the structure of Ni3Si, which is a calculated one from the Materials Project"}, "values": {"mixing_energy_meV_per_atom": 1.3, "interaction_parameter_eV_per_shared_site": 0.029, "formation_energy_eV_per_atom": -0.316, "net_spin_moment_μB_per_atom": 0.2, "mean_sizes_of_spin_moments_in_atomic_spheres_μB": {"Ni": 0.33}, "density_g_per_cm3": 8.96, "volume_Å3_per_atom": 10.91, "volume_above_vegards_law_percent": 0.0, "mean_nearest_neighbour_distances_Å": {"Ni–Si": 2.46, "Ni–Ga": 2.5}}, "ground_state": {"method": "r²SCAN", "program": "dft", "energy_above_hull_meV_per_atom": 3}, "notes_on_the_results": {"notes": ["The mixing energy takes the end members on the cell's own k-points, and would be 1.1 meV per atom with them on their usual meshes. In our tests on small cells of metals, the k-points left errors of up to 4 meV per atom in the mixing energy.", "The cell's spins were started in the ferromagnetic order that was found for Ni3Ga. No other start was tried, so a lower state may exist, and a real alloy's spins may be disordered. The mixing energy is taken from each end member's own lowest state, which for Ni3Si has no moments.", "The structure is the supercell's average, in Ni3Si's symmetry, and the atoms lie up to 0.05 Å from its sites. A learned potential took the relaxation's first steps, and DFT finished it.", "Another structure of this formula, one from Alexandria in space group P4/mmm, lies 1 meV per atom below the crystal, which counts as a tie, and has nearly the same volume."]}, "run_times": {"this_property": ["r²SCAN single point, 15 runs: from 2 s (4 atoms, 256 k-points, spin-polarised) to 23 s (8 atoms, 432 k-points, spin-polarised, light settings) on 4 vCPUs, summing to 2.1 min.", "r²SCAN single point (16 atoms, 256 k-points, spin-polarised, light settings): 10 s on 16 vCPUs (AMD EPYC).", "r²SCAN single point (64 atoms, 5×5×5 k-mesh, spin-polarised): 6.9 min on 32 vCPUs (AMD EPYC).", "r²SCAN relaxation, 4 runs (4 atoms): from 9 s (5,324 k-points, 5 steps) to 14 s (4,394 k-points, 6 steps) on 4 vCPUs, summing to 44 s.", "r²SCAN relaxation, 2 runs (spin-polarised, 4 steps): 9 s (4 atoms, 4,394 k-points) and 12 min (64 atoms, 4×4×4 k-mesh) on 16 vCPUs (AMD EPYC).", "r²SCAN single point with band energies, 2 runs (4 atoms): 6 s (11×11×11 k-mesh, bands at 190 k-points) and 17 s (4,394 k-points, bands at 176 k-points, spin-polarised) on 4 vCPUs (AMD EPYC).", "The learned potential PET-OMat, first guess at the structure, which DFT may not use (4 atoms): 7 s on 4 vCPUs (AMD EPYC).", "r²SCAN single point (4 atoms, 686 k-points, spin-polarised, light settings): 10 s on 4 vCPUs (AMD EPYC).", "The learned potential PET-OMat, relaxations of the shaken end members, with the choice of their supercell (64 atoms): 16 s on 4 vCPUs (Intel Xeon).", "icet and the learned potential PET-OMat, search for a special quasirandom structure, and its relaxation to start DFT from (64 atoms): 16 s on 4 vCPUs (Intel Xeon).", "Together these used 7.4 vCPU-hours.", "Its runs, timed or not, include those on its pure end members."]}}